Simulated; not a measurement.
{"formula": "LiTa3O8", "space_group": "C2/c", "property": "barrier to an ion's migration", "of": {"ion": "Li", "charge": 1, "mechanism": "interstitial", "path": "the easiest"}, "method": {"name": "r²SCAN in a supercell, on paths from nudged elastic bands in the learned potential PET-MAD", "program": "The DFT code, with UPET 0.3.1 and ASE 3.30 for the paths", "known_error": "For insulators' own interstitials we have compared only four barriers with measurements, and plain r²SCAN was 0.2 to 0.4 eV too low for F in three fluorites, and 0.06 for Ag in AgBr."}, "notes": ["The barrier is the least energy, above the lowest form of one isolated interstitial, at which the hops that were found join into an endless path. The energy to make the interstitial, its binding to other defects, and zero-point motion are left out.", "The supercell has 48 atoms and repeats every 9.0 Å, with the crystal's lattice held. The interstitial is made by adding Li⁺, against a uniform background charge, so no polaron goes with it.", "The potential's own values and the hops' lengths come from structures that the learned potential PET-MAD relaxed and DFT didn't. The potential was trained on r²SCAN, and has no notion of charge.", "Within one search, any second potential only recalculates the energies, with no atom moved, and its figures aren't given here.", "Fixed settings of the search for hops, unless a run says otherwise: BFGS relaxes the defect's forms to 0.015 eV/Å or for 150 steps, whichever comes first. A band starts with 5 to 9 images between its ends, and has springs of 1 eV/Å² and the improved tangent. FIRE moves it to 0.3 eV/Å or for 25 steps, and then, with its top image climbing and looser limits for the others, to 0.04 eV/Å or for 80 steps. A band that passes a resting place is split there. A top image that hasn't settled is then moved on its own, by BFGS. A hop is given up if its ends relax to other places, if over 0.12 eV/Å is left on its top image, or if an atom jumps over 2.2 Å between images. In a larger cell BFGS relaxes each form and saddle to 0.01 eV/Å or for 110 steps, with a saddle kept from moving along its band. Any band still running 120 minutes into the search is stopped, and so is any relaxation at 180 minutes.", "Fixed settings of DFT's correction of a hop: it takes up to 10 quasi-Newton steps, which start from the potential's force constants and move no atom over 0.2 Å. They end once the next is predicted to change the energy by under 0.02 eV, or 0.06 after the last that is allowed, and that change is added. A saddle whose first forces reach 0.15 eV/Å (rms) is also tested by a step off it, if any step is left.", "The values leave out spin–orbit coupling.", "The remaining notes are on the crystal's structure and ground state.", "In a wide-gap oxide of Ti, V, Nb, Ta, Mo or W, the gap in r²SCAN is typically 0 to 15% below the measured edge of absorption, by our tests."], "caution": "Some of these results are doubtful; see the notes after them.", "values": {"barrier_eV": 0.49, "path_crosses_the_crystal": "along c", "hops_calculated_in_DFT": [{"between": "form B and form D", "length_Å": 1.1, "saddle_above_the_lowest_form_eV": 0.26}, {"between": "form B and form B", "length_Å": 2.61, "direction": "in the bc plane", "saddle_above_the_lowest_form_eV": 0.49}, {"between": "form B and form D", "length_Å": 1.93, "saddle_above_the_lowest_form_eV": 0.49}], "energy_above_the_lowest_form_eV": {"form A": 0.0, "form B": 0.07, "form C": 0.26, "form D": 0.26}, "neighbours_of_the_moving_ion": {"at_the_limiting_saddle": "3 O at 1.71 to 1.92 Å and 1 Li at 2.32 Å", "nearest_other_atom_there": "Ta at 2.59 Å", "nearest_O_there_had_they_not_moved": "1.58 to 2.01 Å"}, "by_the_learned_potential_alone": {"barrier_without_size_correction_eV": null, "energies_along_the_limiting_hop_without_size_correction_eV": [0.09, 0.15, 0.28, 0.43, 0.49, 0.37, 0.27], "limiting_hop_bows_by_Å": 0.1}}, "structure": {"cell": {"a": 9.429, "b": 11.565, "c": 5.045, "beta": 90.95}, "sites": [["Li", "4e", 0, 0.1571, 0.25], ["Ta", "4e", 0, 0.6692, 0.25], ["Ta", "8f", 0.2406, 0.0868, 0.7463], ["O", "8f", 0.1167, 0.197, 0.6048], ["O", "8f", 0.1166, 0.3219, 0.0754], ["O", "8f", 0.1325, 0.4365, 0.5817], ["O", "8f", 0.1461, 0.0491, 0.0639]], "relaxed_in": "r²SCAN", "starting_structure": "a calculated one from the Materials Project"}, "ground_state": {"method": "r²SCAN", "program": "dft", "energy_above_hull_meV_per_atom": 0, "magnetic_order": "none"}, "notes_on_the_results": {"notes": ["As the potential relaxes it in this supercell, without DFT, the interstitial can rest in several forms. Form A is at (0.28, 0.69, 0.25), with 6 O at 1.94 to 2.21 Å and 5 Ta at 2.74 to 3.19 Å. Form B, which is 0.09 eV higher, is at (0.50, 0.47, 0.25), with 4 O at 1.89 to 2.04 Å, 2 more O at 2.30 Å and 2 Ta at 2.56 Å. Form C, which is 0.25 eV higher, is at (0.50, 0.06, 0.75), with 6 O at 1.93 to 2.04 Å and 5 Ta at 2.60 to 2.87 Å. Form D, which is 0.28 eV higher, is at (0.03, 0.04, 0.37), with 3 O at 1.77 to 1.89 Å, 1 more O at 2.10 Å and 1 Li at 2.18 Å.", "The barrier isn't corrected for the strain between the defect and its periodic copies, which is often worth 0.1 eV. The potential's correction, from a cell of 288 atoms (15.3 Å), wasn't applied, since its energies, on structures that it relaxed and DFT didn't, shift there against each other by up to 0.25 eV, which is more than strain would explain, so the cell's size may matter more than usual.", "On the potential's interstitial and saddle, r²SCAN found forces of 0.12 eV/Å (rms). Relaxing them in r²SCAN moved atoms by up to 0.06 Å. That took 1 step for the interstitial and 1 step for the saddle.", "Joining hops into one network in all three directions takes 1.13 eV, by a calculation that rests partly on structures which only the potential relaxed.", "The potential's own barrier has no value, since the interstitial's forms shift against each other by 0.25 eV between supercells of 48 and 288 atoms. Taken as they stand, its energies give 0.49 eV in this supercell.", "The search follows a limited number of forms and hops, and can miss a lower path. Of 29 candidate hops, 22 were followed to a saddle, and 8 of those proved to be several hops in a row.", "The remaining notes are on the crystal's structure and ground state.", "Learned potentials relaxed some other structures of this formula and put them higher, and DFT didn't calculate them, so one may still be lower."]}, "run_times": {"this_property": ["The learned potential PET-MAD, relaxations and nudged elastic bands for an interstitial's hops (49 atoms, at least 22 paths, minima and saddles relaxed again with 289 atoms): 49 min on 16 vCPUs (AMD EPYC).", "The learned potential PET-MAD, finite-difference Hessian to precondition DFT's steps, 7 runs (49 atoms): 25 to 48 s each on 4 vCPUs, summing to 4.8 min.", "r²SCAN single point, 14 runs (49 atoms, 1 k-point, charged cell): 6 to 9 s each on 4 vCPUs (AMD EPYC), summing to 90 s.", "Together these used 13 vCPU-hours."]}}